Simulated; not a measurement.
{"formula": "Mn9Co7", "space_group": "Pm-3m", "property": "phonon-limited electrical resistivity", "method": {"name": "Harmonic phonons and their coupling to each spin's electrons by linear response in PBEsol, without spin–orbit coupling, and then the Boltzmann equation with the spins held in the ground state's order, whose result our own script scales to the converged plasma energies", "program": "dft", "known_error": "It leaves out magnons and disorder of the spins, and in our tests it gave 0.24 to 0.79 times the measured resistivities of seven magnets that are ordered at 300 K, and Fe's current a polarisation of 21%, against 77% measured in a film (arXiv:2412.20531)."}, "notes": ["Its metals are perfectly ordered here, and a real alloy of them may not be. The resistivity is the ordered model's. Scattering by disorder is left out, and can far outweigh the phonons', so the disordered alloy's may be many times higher.", "The mesh of phonons stands for a supercell 11 Å wide.", "The current is shared between the spins by Ziman's formula, as if only phonons scattered, and no collision flipped a spin.", "Magnons and disorder of the spins are left out. They add to the resistivity and mix the two spins' currents, the more so the nearer the ordering temperature is, which isn't calculated here.", "A magnet's phonons are interpolated plainly, with no correction from the mesh for the Fermi surface, which can put λ a fifth or more off.", "These numbers are for spins that are held in order, which can itself make directions differ. If the real crystal orders only below 300 K, or not at all, then at 300 K its current isn't polarised, and any disordered moments may scatter more than the phonons do.", "It's in PBEsol since we don't run r²SCAN's linear response on magnets.", "The remaining notes are on the crystal's structure and ground state.", "r²SCAN puts the magnetic metals Cr, Fe and Co too low in energy beside many of their compounds, so one that has been made can seem unstable, most of all where that element is among its competing phases.", "r²SCAN can give a metal moments that are too large, or that the real one lacks, and can choose the wrong order.", "r²SCAN's large moments on Mn made several metals' volumes over 5% too large in our tests."], "caution": "Some of these results are doubtful; see the notes after them.", "values": {"resistivity_300K_microohm_cm": 16, "current_weighted_mean_free_path_300K_nm": 19, "currents_spin_polarisation_towards_the_majority_percent": -32, "carriers_by_spin": {"majority": {"plasma_energy_eV": 2.7, "states_at_fermi_level_per_eV_per_atom": 0.67, "electron_phonon_coupling_lambda": 0.28, "transport_electron_phonon_coupling": 0.31}, "minority": {"plasma_energy_eV": 2.1, "states_at_fermi_level_per_eV_per_atom": 0.093, "electron_phonon_coupling_lambda": 0.094, "transport_electron_phonon_coupling": 0.1}}}, "structure": {"cell": {"a": 5.742}, "sites": [["Mn", "1a", 0, 0, 0], ["Mn", "8g", 0.2543, 0.2543, 0.2543], ["Co", "1b", 0.5, 0.5, 0.5], ["Co", "3c", 0, 0.5, 0.5], ["Co", "3d", 0.5, 0, 0]], "relaxed_in": "r²SCAN", "starting_structure": "a guess, made by putting other elements into another crystal's structure, and relaxing or resizing it with learned potentials"}, "ground_state": {"method": "r²SCAN", "program": "dft", "energy_above_hull_meV_per_atom": 56, "magnetic_order": "ferrimagnetic"}, "notes_on_the_results": {"notes": ["The values aren't for the structure given, but for the one to which it relaxes again in PBEsol, where its volume is 5.7% smaller. The moments within its atoms' spheres are 14% below the ground state's, and its net moment is 29.68 μB per formula unit, against the ground state's 30.22.", "Any mean free path isn't scaled to the converged plasma energies, and its convergence wasn't checked. With an eighth of the points on the mesh for the Fermi surface, the resistivity differs by 15%. For a spin that carries much of the current, the density of states on the mesh for the Fermi surface is 11% below the converged one, so λ is probably about as much too low. The phonons' own mesh wasn't refined."]}, "run_times": {"this_property": ["PBEsol single point, 2 runs (16 atoms, spin-polarised): 13 s (54 k-points) and 30 s (500 k-points) on 4 vCPUs (Intel Xeon).", "PBEsol relaxation (16 atoms, 256 k-points, spin-polarised, 5 steps): 8 s on 16 vCPUs (AMD EPYC).", "PBEsol DFPT electron–phonon coupling with its ground state and Boltzmann resistivity (16 atoms, 6×6×6 k-mesh, 2×2×2 q-mesh, 16×16×16 fine k- and q-mesh, spin-polarised): 95 min on 60 vCPUs (Intel Xeon).", "Together these used 95 vCPU-hours."]}}